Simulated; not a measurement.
{"formula": "La5ZnTe4", "space_group": "I4/m", "property": "orbital make-up of the electronic states", "method": {"name": "r²SCAN+rVV10, with Löwdin's projections of the states", "program": "our DFT code", "known_error": "In our tests on 61 crystals, our DFT code and VASP agreed within 0.05 eV on a centre and 1 point on a share nine times in ten, but another choice of orbitals often changes a share by 10 to 60% of itself, and typically moves a centre by 0.1 eV, or by 0.3 for an early metal's d and 0.7 for a metal's p."}, "notes": ["Our DFT code projects the states on free atoms' orbitals, made orthogonal by Löwdin's method, and our own script averages over energy, so counts and shares are approximate.", "A shell's centre is the mean energy of the middle 80% of its filled states, over all its element's atoms, and its marks are the means around their 10% and 90% points. Its count includes its share of the bonds, so a formally empty shell has one too.", "In our tests against measurement (in arXiv:1505.05245 and arXiv:2007.11150), r²SCAN put the d states of Zn and Cd 1.6 to 3.2 eV too high.", "Energies are from the Fermi level, and states are counted down to −12 eV, or −17 for La 5d, Zn 3d, Te 5s and Te 5p. A shell may have gaps between its marks, so its centre is a mean and needn't be a level. Weight in a distant band can pull a mark far out, and the centre too.", "Densities of states are of both spins, and are converged to about 5%, except beside narrow peaks and in dips. Those at the Fermi level are averaged over about 0.1 eV, so beside a steep edge they take in its tail.", "The rest of the states lies in shells that aren't named, such as most elements' outer s, or in no orbital, as between the atoms. Most metals' empty p shells aren't projected on, so their neighbours' counts and shares take in part of that weight.", "The d shell of La is wide enough to take in part of the neighbours' states, so its weight in the filled states and at the Fermi level can be too high.", "The f shell of La is empty in the free atom, so its count is mixed in from other states, and its weight in the filled states and at the Fermi level depends much on the projection.", "These states are calculated without spin–orbit coupling, which would split Te 5p."], "values": {"filled_shells": {"La 5d": {"electrons_per_atom": 2.3, "centre_eV": -2.37, "lower_mark_eV": null, "upper_mark_eV": -0.3}, "La 4f": {"electrons_per_atom": 0.2, "centre_eV": -2.1, "lower_mark_eV": -4.3, "upper_mark_eV": -0.2}, "Zn 3d": {"electrons_per_atom": 9.9, "centre_eV": -6.92, "lower_mark_eV": -7.0, "upper_mark_eV": -6.9}, "Te 5s": {"electrons_per_atom": 1.6, "centre_eV": -12.02, "lower_mark_eV": -12.3, "upper_mark_eV": -11.8}, "Te 5p": {"electrons_per_atom": 4.4, "centre_eV": -3.76, "lower_mark_eV": -4.7, "upper_mark_eV": -3.0}}, "states_at_the_fermi_level_per_eV_per_atom": 0.49, "mean_states_per_eV_per_atom_in_ranges_from_the_fermi_level": {"−1.5 to 0 eV": 0.47, "−0.3 to 0 eV": 0.48, "0 to 0.3 eV": 0.56, "0 to 1.5 eV": 1.41}, "shares_at_the_fermi_level_percent": {"La 5d": 67, "La 4f": 12, "Te 5p": 6, "Te 5s": 1, "the rest": 15}, "states_at_the_fermi_level_per_eV_per_atom_of_its_element": {"La 5d": 0.66, "La 4f": 0.11, "Zn 3d": 0.008, "Te 5s": 0.006, "Te 5p": 0.071}}, "structure": {"cell": {"a": 10.152, "c": 6.431}, "sites": [["La", "2a", 0, 0, 0], ["La", "8h", 0.2103, 0.4018, 0], ["Zn", "2b", 0, 0, 0.5], ["Te", "8h", 0.0951, 0.6968, 0]], "relaxed_in": "r²SCAN+rVV10", "starting_structure": "a calculated one from the Alexandria database"}, "ground_state": {"method": "r²SCAN+rVV10", "program": "our DFT code", "energy_above_hull_meV_per_atom": 11, "magnetic_order": "none"}, "notes_on_the_results": {"notes": ["Part of La 5d lies far down, among the s bands, which pull its lower mark down to −7.0 eV, so that isn't given as a value.", "Within 1.5 eV of the Fermi level the density of states, per eV and atom and averaged over about 0.1 eV, is highest (7.52) at the upper end of that range. Unaveraged, it is under 0.002, as in a gap or a very light band, from about −2.63 to −1.18 eV."]}, "run_times": {"this_property": ["Our DFT code, r²SCAN+rVV10 single point with density of states (10 atoms, 7×7×7 k-mesh, 12×12×12 k-mesh for the density of states): 49 s on 16 vCPUs (AMD EPYC)."]}}